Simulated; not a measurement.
{"formula": "Ba4InNb3O12", "space_group": "Im-3m", "property": "optical response and colour of a metal", "method": {"name": "r²SCAN", "program": "dft", "known_error": "In our tests on 21 metals, its reflectance near 633 nm missed the measured one by 4 percentage points in the median, but by 19 to 28 in copper, TiN and AuAl₂, and in an earlier test by 38 in VN."}, "notes": ["The spectrum is that of independent particles, without local fields or spin–orbit coupling. The free electrons' damping isn't calculated, but taken as 0.1 eV. The transitions between bands are smeared by 0.1 eV, and their lifetimes, which would smooth peaks and dips, are left out.", "A reflectance is a flat surface's at normal incidence, and the colour is that of its mirror reflection in daylight. They and ε are means over polarisations. The film is free-standing and has that mean ε, and the sunlight is AM1.5G. The sphere is far smaller than the wavelength, and a value for a range is a mean over photon energy. The dip is the lowest clear local minimum from 390 to 750 nm, and its place is only rough.", "These are the figures of the magnetic order that is given, and can change much with that order. The plasma energy and colour can be far off if the moments are false.", "The lowest plasmon is taken as the first energy at which ε₁ rises through zero with an ε₂ under 2, or under 5 if that zero is sharp. The strongest peak of energy loss can lie far higher.", "The remaining notes are on the crystal's structure and ground state.", "Without a U, r²SCAN can turn an insulating oxide or halide with moments into a metal.", "r²SCAN can give a metal moments that are too large, or that the real one lacks, and can choose the wrong order."], "caution": "The crystal's structure or ground state is in some doubt; see the notes after the results.", "values": {"unscreened_plasma_energy_of_free_electrons_eV": 1.68, "lowest_plasmon_eV": 0.6, "interband_onset_eV": null, "width_of_clear_window_above_plasmon_eV": 0.14, "reflectance_percent": {"450 nm": 13, "550 nm": 10, "633 nm": 7, "650 nm": 6}, "permittivity_at_633_nm": {"ε1": 2.9, "ε2": 0.13}, "dip_in_reflectance": {"wavelength_nm": 740, "reflectance_percent": 3}, "interband_ε2": {"0.5 eV": 0.1, "0.75 eV": 1.2, "1 eV": 11, "1.25 eV": 4.0, "1.5 eV": 1.4, "2 eV": 0.07, "3 eV": 0.33, "5 eV": 4.6}, "colour_CIELAB": {"L*": 38, "a*": -5, "b*": -8, "C*": 10}, "sunlight_absorbed_by_an_opaque_piece_percent": 82, "daylight_through_a_10_nm_film_percent": 96, "absorption_of_a_small_sphere_in_water_um2_per_um3": {"400 to 700 nm": 1.1, "700 to 1350 nm": 13}, "mean_interband_ε2_from_800_to_2500_nm": 4.2}, "structure": {"cell": {"a": 8.266}, "sites": [["Ba", "8c", 0.25, 0.25, 0.25], ["In", "2a", 0, 0, 0], ["Nb", "6b", 0, 0.5, 0.5], ["O", "12d", 0.25, 0, 0.5], ["O", "12e", 0.2597, 0, 0]], "relaxed_in": "r²SCAN", "starting_structure": "a calculated one from the Alexandria database"}, "ground_state": {"method": "r²SCAN", "program": "dft", "energy_above_hull_meV_per_atom": 67, "magnetic_order": "ferromagnetic"}, "notes_on_the_results": {"notes": ["With the transitions between bands, the lowest plasmon lies at 0.60 eV, where the mean ε₁ rises through zero and ε₂, with the free electrons' part, is 1.3.", "Up to 8 eV, the mean ε₂ of the transitions between bands has local peaks of 11 at 1.0 eV, 0.42 at 2.8 eV and 5.4 at 5.3 eV. It is already over 1 at 0.3 eV, the lowest energy that is looked at, so no onset is given. But it falls under 1 higher up. Counting only energies below 5 eV, it stays there longest from 1.57 eV, and that stretch ends at 4.18 eV. It stays under 1 from the plasmon up to 0.74 eV, which is a clear window of 0.14 eV.", "Between 0.5 and 5 eV, a small sphere of it in water absorbs with its most prominent peak at 0.53 eV, where its cross-section for each volume is 29 μm² per μm³ and ε is −3.2 + 1.9i. The sphere's plasmon needs ε₁ near −3.5 and a small ε₂.", "The remaining notes are on the crystal's structure and ground state.", "The Nb ions lie on a symmetry axis and, by a rough count from the net moment, may have their d level partly filled, and no run started from a Jahn–Teller distortion that alternates from ion to ion. So r²SCAN could have missed a gap that needs such a distortion, or an order of the orbitals or charges.", "The ground state's Fermi level lies about 0.6 eV above a gap of about 2.9 eV, with 2 electrons between them for every 20 atoms."]}, "run_times": {"this_property": ["r²SCAN single point with independent-particle optics (20 atoms, 8×8×8 k-mesh, 206 bands, k·p interpolation between the k-points, spin-polarised): 49 s on 16 vCPUs (AMD EPYC)."]}}